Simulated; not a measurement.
{"formula": "La3AgGeTe7", "space_group": "P6_3", "property": "spin–orbit splittings at the band edges", "method": {"name": "r²SCAN with spin–orbit coupling", "program": "dft", "known_error": "In our tests on 11 semiconductors with no atom heavier than tellurium, r²SCAN's split-off energies were typically 5% under the measured ones (in Carrier and Wei, arXiv:cond-mat/0403409), while its gaps are usually too narrow, and its spin splittings have had only one test against measurement (Sakano et al., arXiv:1205.3005)."}, "notes": ["The bands, and so the gap, were made self-consistent with spin–orbit coupling, with no atom moved.", "Coordinates of k are in the reciprocal axes of the conventional cell.", "The remaining notes are on the crystal's structure and ground state.", "r²SCAN+rVV10 puts Cu's and Ag's filled d levels too high, so such a compound's gap is typically 0.6 to 1.1 eV too narrow, and can close.", "With spin–orbit coupling a gap in r²SCAN+rVV10 is usually too narrow, so it needn't be nearer the real one than the gap without."], "caution": "The crystal's structure or ground state is in some doubt; see the notes after the results.", "structure": {"cell": {"a": 11.553, "c": 6.587}, "sites": [["Ag", "2a", 0, 0, 0], ["La", "6c", 0.1305, 0.3562, 0.0337], ["Ge", "2b", "1/3", "2/3", 0.621], ["Te", "2b", "1/3", "2/3", 0.2329], ["Te", "6c", 0.0987, 0.2679, 0.5202], ["Te", "6c", 0.0965, 0.5791, 0.7795]], "relaxed_in": "r²SCAN+rVV10", "starting_structure": "a guess, made by putting other elements into another crystal's structure, and relaxing or resizing it with learned potentials"}, "values": {"r²SCAN_gap_without_the_coupling_eV": 0.71, "r²SCAN_gap_with_the_coupling_eV": 0.5, "valence_top_at": "near k = (0.04, 0, 0)", "conduction_bottom_at": "near k = (0, 0, 0.34)", "valence_spin_splitting_meV": 10, "valence_spin_splitting_coefficient_α_eV_Å": 0.23, "conduction_spin_splitting_meV": 15}, "ground_state": {"method": "r²SCAN+rVV10", "program": "dft", "energy_above_hull_meV_per_atom": 4, "magnetic_order": "none"}, "notes_on_the_results": {"notes": ["Without the coupling, the valence edge at Γ has three levels within 95 meV. With it, the second pair of levels there lies 68 meV lower than the first, and the third 693 meV lower. The closest fit to one threefold level has a split-off energy of 655 meV. That doesn't count as a value, since without the coupling another level lies 674 meV lower, and the coupling here may be strong enough to mingle the two.", "Without the coupling, the conduction edge isn't a threefold level that lies clear of the other bands, so it gets no split-off energy.", "Spins at the valence edge: the band's two branches lie 10 meV apart. The edge lies 0.026 Å⁻¹ from Γ, where time reversal makes them meet, and under 1 meV higher than the band there. Near Γ they part by 2αk, with a linear coefficient α of 0.23 eV Å along [0 0 1] and 0.19 across it. The spins mix Rashba's pattern with a radial one. Their component along any one axis makes up at most 39% of their squared length, with each direction of k weighted by its splitting squared. Rashba's pattern makes up 19% of the spins' squared length, with the same weights.", "Spins at the conduction edge: the band's two branches lie 15 meV apart. The edge lies 0.149 Å⁻¹ from A, where time reversal makes them meet, and 268 meV lower than the band there. That is more than the splitting, so the edge has been moved by something else, and no linear coefficient describes it.", "The remaining notes are on the crystal's structure and ground state.", "The ground state's band edges weren't searched for again with spin–orbit coupling, so its gap with that may be too wide."]}, "run_times": {"this_property": ["r²SCAN single point (24 atoms, 16 k-points): 22 s on 4 vCPUs (AMD EPYC).", "r²SCAN single point (24 atoms, 96 k-points): 21 s on 16 vCPUs (AMD EPYC).", "r²SCAN single point with band energies, 2 runs (24 atoms, 45 k-points): 29 s (bands at 15 k-points) and 72 s (bands at 54 k-points) on 16 vCPUs (AMD EPYC).", "r²SCAN+SOC single point with band energies (24 atoms, 36 k-points, with a search for the band edges over many further k-points): 4.3 min on 16 vCPUs (AMD EPYC).", "Together these used 1.7 vCPU-hours."]}}